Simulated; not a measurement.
{"formula": "BaPt2Sb2", "space_group": "P2_1/m", "property": "Mössbauer parameters", "of": {"nucleus": "121Sb"}, "method": {"name": "r²SCAN", "program": "dft", "known_error": "In our tests its isomer shifts missed 16 measured ones by 0.5 mm/s on average, and its quadrupole couplings missed 83 measured ones of various elements, three of them Sb's, by 10% in the median."}, "notes": ["The parameters are for atoms at rest. Velocities are for the γ ray of 37.13 keV. The coupling is eQVzz, for the ground level's tabulated quadrupole moment Q of −543 mb (Stone, IAEA, INDC(NDS)-0833, 2021). A site's number counts its element's sites in the structure's order.", "The isomer shift is against InSb, from the density at the nucleus by a straight line that is fitted to the measured shifts of 16 sites. In our tests that line put InSb itself at +0.47 mm/s, and not at zero. How well it ranks similar crystals hasn't been tested.", "Spin–orbit coupling is left out, which can move the gradients at and beside Pt and Sb. In our tests it moved some heavy elements' by next to nothing, and Bi's in Bi₂Se₃ by over half."], "values": {"sites": {"Sb1": {"isomer_shift_mm_per_s": 0.93, "quadrupole_coupling_mm_per_s": -1.87, "Vzz_1e21_V_per_m2": 4.27, "asymmetry": 0.2, "Vzz_axis": "at 89° to its shortest bond (to Pt)"}, "Sb2": {"isomer_shift_mm_per_s": -0.36, "quadrupole_coupling_mm_per_s": 7.95, "Vzz_1e21_V_per_m2": -18.1, "asymmetry": 0.21, "Vzz_axis": "along c"}}, "mean_isomer_shift_mm_per_s": 0.29}, "structure": {"cell": {"a": 4.845, "b": 4.772, "c": 10.535, "beta": 91.45}, "sites": [["Ba", "2e", 0.2439, 0.25, 0.246], ["Pt", "2e", 0.2542, 0.25, 0.6191], ["Pt", "2e", 0.8054, 0.25, 0.0026], ["Sb", "2e", 0.2877, 0.25, 0.8801], ["Sb", "2e", 0.7495, 0.25, 0.5006]], "relaxed_in": "r²SCAN", "starting_structure": "a calculated one from the Open Quantum Materials Database"}, "ground_state": {"method": "r²SCAN", "program": "dft", "energy_above_hull_meV_per_atom": 0, "magnetic_order": "none"}, "notes_on_the_results": {"notes": ["By Löwdin's projections, Sb1's valence shell holds 1.58 s and 3.42 p electrons, of which the p orbital along the axis of Vzz holds 1.13 electrons, and the two across it 1.14 each on average; Sb2's valence shell holds 1.63 s and 3.31 p electrons, of which the p orbital along the axis of Vzz holds 1.23 electrons, and the two across it 1.04 each on average. These counts move charge from anions to cations, so they compare only between sites with like neighbours, and to about 0.03 electron. In our tests an imbalance of under 0.2 electron followed the gradient poorly. In a few test crystals an s electron was worth about −19 mm/s of shift, and a p electron +1."]}, "run_times": {"this_property": ["r²SCAN single point with electric field gradients, 2 runs (10 atoms): 37 s (756 k-points) and 68 s (1,620 k-points) on 16 vCPUs (Intel Xeon).", "r²SCAN single point (10 atoms, 360 k-points): 19 s on 16 vCPUs (AMD EPYC).", "Together these used 33 vCPU-minutes."]}}